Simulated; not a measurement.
{"formula": "Rh2PtGa3", "space_group": "P-3m1", "property": "magnetic ground state among collinear orders", "method": {"name": "r²SCAN", "program": "dft", "known_error": "On metals with no moment on V to Ni or in an f shell in our tests, it told rightly whether a magnet has a net moment or is an antiferromagnet in 4 of 7, gave moments to 7 of 18 that have no magnetic order, and made weak magnets' moments several times too large. Its competing phases and elements may have used any of our builds. Put on one zero, their energies agreed within 0.13 meV per atom in nine of ten, but about one magnetic run in fifty ended in another state."}, "notes": ["The moments are spins alone, and a site's is that within a sphere whose radius is about 0.4 of its atom's shortest bond.", "A label such as Rh1 counts that element's sites, in the structure's order.", "The values with spin–orbit coupling rest on a further run, with no atom moved and the spins started along c. All the others leave it out."], "caution": "Some of these results are doubtful; see the notes after them.", "structure": {"cell": {"a": 4.289, "c": 10.535}, "sites": [["Rh", "1a", 0, 0, 0], ["Rh", "1b", 0, 0, 0.5], ["Rh", "2d", "1/3", "2/3", 0.1645], ["Pt", "2d", "1/3", "2/3", 0.6689], ["Ga", "2c", 0, 0, 0.2462], ["Ga", "2d", "1/3", "2/3", 0.4169], ["Ga", "2d", "1/3", "2/3", 0.9203]], "relaxed_in": "r²SCAN", "starting_structure": "a calculated one from the Alexandria database"}, "values": {"magnetic_order": "ferromagnetic", "kind_of_order_is_decided_in_this_method": false, "net_moment_μB_per_formula_unit": 0.37, "magnetisation_T": 0.051, "site_moments_μB": {"Rh1": 0.06, "Rh2": 0.27, "Rh3": 0.09, "Pt": 0.08}, "spin_polarisation_at_fermi_level_percent": -31, "with_spin_orbit": {"sizes_of_spin_moments_μB": {"Rh": {"from": 0.12, "to": 0.3}}, "net_spin_moment_μB_per_formula_unit": 0.53}, "without_it_on_the_same_k_points": {"sizes_of_spin_moments_μB": {"Rh": {"from": 0.1, "to": 0.28}}, "net_spin_moment_μB_per_formula_unit": 0.48}, "list_of_orders": [{"order": "the ground state's order", "energy_meV_per_magnetic_atom": -0.1}, {"order": "parallel spins", "energy_meV_per_magnetic_atom": 0}, {"order": "no moments", "energy_meV_per_magnetic_atom": 17.4}]}, "ground_state": {"method": "r²SCAN", "program": "dft", "energy_above_hull_meV_per_atom": 101}, "notes_on_the_results": {"notes": ["By their coarse meshes of k-points, the list's energies can be several meV off.", "The polarisation is averaged over about 0.1 eV, and is negative since it favours the minority spin.", "The magnetic order is undecided, since the lowest states are too close to rank with confidence. One of them has opposed spins and no net moment, and the values are for another. DFT often gives a metal weak moments that the real one lacks, so this one's may not be real.", "This is the lowest state found from ten collinear starts. The list's distances and energies, per magnetic atom, are from rougher runs with fewer k-points, on the structure relaxed from parallel spins. With the full k-points, and relaxed only where that promised a gain, the best other state lies 1.4 meV per magnetic atom higher. The atoms that count as magnetic here are 1/4 of the Rh."]}}